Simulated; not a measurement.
{"formula": "Ti9SnO20", "space_group": "C2/m", "property": "large polarons", "method": {"name": "r²SCAN, by Fröhlich's model and Feynman's solution of it, from the band masses, the Born charges and the vibrations at Γ", "program": "dft", "known_error": "In our tests on six simple semiconductors and halides, the electrons' coupling lay within 20% of the value that follows from measurements in five (listed by Devreese, arXiv:cond-mat/0004497) and was half of it in CuCl (whose measured phonon we took from memory), and holes, edges of d or f bands and compounds of Pb, Bi or Po weren't tested."}, "notes": ["Spin–orbit coupling is left out. Where an edge is made of the levels of Sn, other than s levels, it can change that carrier's mass severalfold, and the other values change with the mass.", "Masses are in electron masses, at the polar phonons' energy from each band edge, and α is the Fröhlich coupling. The model leaves out short-range forces, which can trap a carrier whatever its α.", "The remaining notes are on the crystal's structure and ground state.", "The gap in r²SCAN is typically 20 to 30% too narrow, by our tests."], "caution": "Some of these results are doubtful; see the notes after them.", "values": {"electron_frohlich_coupling": null, "electron_polaron_binding_meV": null, "electron_polaron_mass_m_e": null, "hole_frohlich_coupling": 2.7, "hole_polaron_binding_meV": 239, "hole_polaron_mass_m_e": 3.4, "mean_longitudinal_polar_phonon_meV": 85}, "structure": {"cell": {"a": 13.591, "b": 6.521, "c": 7.188, "beta": 94.26}, "sites": [["Ti", "2a", 0, 0, 0], ["Ti", "4i", 0.2007, 0, 0.189], ["Ti", "4i", 0.2067, 0, 0.6928], ["Ti", "4i", 0.4005, 0, 0.4037], ["Ti", "4i", 0.3999, 0, 0.906], ["Sn", "2c", 0, 0, 0.5], ["O", "4g", 0, 0.3058, 0], ["O", "4i", 0.0625, 0, 0.2503], ["O", "4i", 0.139, 0, 0.9441], ["O", "4i", 0.2603, 0, 0.4545], ["O", "4i", 0.3383, 0, 0.1401], ["O", "4i", 0.4611, 0, 0.6543], ["O", "8j", 0.1054, 0.201, 0.6063], ["O", "8j", 0.1989, 0.3051, 0.1995]], "relaxed_in": "r²SCAN", "starting_structure": "a calculated one from the Materials Project"}, "ground_state": {"method": "r²SCAN", "program": "dft", "energy_above_hull_meV_per_atom": 23, "magnetic_order": "none"}, "notes_on_the_results": {"notes": ["ε∞ is 6.53 and ε₀ is too large to be sure of, and 1/ε∞ − 1/ε₀, as a mean over directions, is 0.151. The longitudinal polar modes that screen most lie between 58 and 99 meV.", "Electrons: the conductivity mass is 0.95, and α uses ⟨√m⟩² = 1.4. Summed over the polar modes, α is 2.28, and with a mean phonon of 85 meV the length √(ħ/2mω) is 5.7 Å. That is only a few atomic spacings, so the model's values are rough, and the carrier may well trap itself and hop. The polaron is bound by 200 meV, and its mass is 1.5. By direction and band, the masses run from about 0.85 to 7.6 or more, so one mass stands for them only roughly. None of these numbers for the electrons counts as a value, since their band is so far from a parabola that the fitted conductivity mass may be far too light, and since in r²SCAN another valley, or a flat stretch of the band, lies within 0.05 eV of their edge, and the model leaves that out.", "Holes: the conductivity mass is 1.9, and α uses ⟨√m⟩² = 1.9. Summed over the polar modes, α is 2.70, and with a mean phonon of 85 meV the length √(ħ/2mω) is 4.8 Å. The polaron is bound by 239 meV, and its mass is 3.4. So heavy a carrier, with so short a length, may really be a small polaron, which this model doesn't describe."]}, "run_times": {"this_property": ["r²SCAN DFPT Γ-point phonons, permittivity and Born charges with their ground state (30 atoms, 48 k-points, further k-points of its own for the field's response): 2.3 min on 16 vCPUs (AMD EPYC).", "r²SCAN DFPT Γ-point phonons with their ground state (30 atoms, 200 k-points): 6.7 min on 16 vCPUs (AMD EPYC).", "r²SCAN single point with band energies, 4 runs (30 atoms, 36 k-points): from 9 s (bands at 29 k-points) to 20 s (bands at 105 k-points) on 16 vCPUs (AMD EPYC), summing to 60 s.", "Together these used 2.7 vCPU-hours."]}}